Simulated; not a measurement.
{"formula": "Bi4MnS7", "space_group": "C2/m", "property": "electric field gradients and quadrupole couplings", "method": {"name": "r²SCAN+rVV10", "program": "dft", "known_error": "In our tests on 74 crystals, none a known magnet or with a U, 83 quadrupole couplings lay typically 10% from the measured ones, but small ones can be far off, and in four salts with nearly degenerate d orbitals Fe's Mössbauer splittings were mostly 1.6 to 3 times too large."}, "notes": ["The gradients are for atoms at rest. Vzz is the tensor's principal value of largest size. A coupling is the size of eQVzz/h, for the isotope's tabulated quadrupole moment Q (Stone, IAEA, INDC(NDS)-0833, 2021, and for Bi arXiv:2503.19488). A site's number counts its element's sites in the structure's order. The gradients are calculated with harder PAW data than usual, which can change the gradients at elements other than Bi by about a tenth.", "Spin–orbit coupling is left out, which can move the gradients at and beside Bi. In our tests it moved some heavy elements' by next to nothing, and Bi's in Bi₂Se₃ by over half.", "The gradients are those of the magnetic state, whose order, uneven filling of the orbitals or slight distortion can give a site a gradient or an asymmetry that the structure's symmetry forbids. Where it makes a site's atoms differ, the largest is given. An NQR line leaves out the hyperfine field of that order, which would split it.", "The remaining notes are on the crystal's structure and ground state.", "The ground state's two gaps alone don't show whether spin–orbit coupling has inverted the bands.", "Without spin–orbit coupling, the gap in r²SCAN+rVV10 of a compound of Pb, Bi or Po can be far wider than the real one, as it is in PbTe and Bi₂Te₃.", "With spin–orbit coupling a gap in r²SCAN+rVV10 is usually too narrow, unless the bands are inverted, so it needn't be nearer the real one than the gap without.", "r²SCAN+rVV10 can choose the wrong magnetic order, or give one to a crystal that really has none."], "values": {"sites": {"Bi1": {"Vzz_1e21_V_per_m2": 5.4, "asymmetry": 0.05, "Vzz_axis": "at 17° to its shortest bond (to S)", "isotope": "209Bi", "quadrupole_coupling_size_MHz": 55.1, "highest_NQR_line_MHz": 9.18}, "Bi2": {"Vzz_1e21_V_per_m2": -26.4, "asymmetry": 0.16, "Vzz_axis": "at 17° to its shortest bond (to S)", "isotope": "209Bi", "quadrupole_coupling_size_MHz": 269, "highest_NQR_line_MHz": 44.7}, "Mn": {"Vzz_1e21_V_per_m2": -5.65, "asymmetry": 0.15, "isotope": "55Mn", "quadrupole_coupling_size_MHz": 45.1, "highest_NQR_line_MHz": 13.5}, "S1": {"Vzz_1e21_V_per_m2": -11.5, "asymmetry": 0.01, "isotope": "33S", "quadrupole_coupling_size_MHz": 19.3, "highest_NQR_line_MHz": 9.64}, "S2": {"Vzz_1e21_V_per_m2": -4.91, "asymmetry": 0.17, "isotope": "33S", "quadrupole_coupling_size_MHz": 8.25, "highest_NQR_line_MHz": 4.14}, "S3": {"Vzz_1e21_V_per_m2": -1.71, "asymmetry": 0.69, "isotope": "33S", "quadrupole_coupling_size_MHz": 2.86, "highest_NQR_line_MHz": 1.54}, "S4": {"Vzz_1e21_V_per_m2": 5.03, "asymmetry": 0.13, "isotope": "33S", "quadrupole_coupling_size_MHz": 8.44, "highest_NQR_line_MHz": 4.23}}}, "structure": {"cell": {"a": 12.802, "b": 3.957, "c": 11.845, "beta": 104.8}, "sites": [["Bi", "4i", 0.1198, 0, 0.4233], ["Bi", "4i", 0.3171, 0, 0.1624], ["Mn", "2a", 0, 0, 0], ["S", "2d", 0, 0.5, 0.5], ["S", "4i", 0.0314, 0, 0.8041], ["S", "4i", 0.2566, 0, 0.6438], ["S", "4i", 0.3517, 0, 0.9525]], "relaxed_in": "r²SCAN+rVV10", "starting_structure": "a calculated one from the Alexandria database"}, "ground_state": {"method": "r²SCAN+rVV10", "program": "dft", "energy_above_hull_meV_per_atom": 5, "magnetic_order": "antiferromagnetic"}, "notes_on_the_results": {"notes": ["By Löwdin's projections, Bi1's p orbital along the axis of Vzz holds 0.71 electrons, and the two across it 0.72 each on average; Bi2's p orbital along the axis of Vzz holds 0.77 electrons, and the two across it 0.70 each on average. These counts move charge from anions to cations, so they compare only between sites with like neighbours, and to about 0.03 electron. In our tests an imbalance of under 0.2 electron followed the gradient poorly.", "The remaining notes are on the crystal's structure and ground state.", "The crystal's relaxation began in space group Cm with 12 atoms in the primitive cell, and ended within 0.03 Å of the higher symmetry of space group C2/m."]}, "run_times": {"this_property": ["r²SCAN+rVV10 single point with electric field gradients (24 atoms, 90 k-points, spin-polarised, 800 eV cutoff): 4.1 min on 16 vCPUs (AMD EPYC).", "r²SCAN+rVV10 single point (24 atoms, 90 k-points, spin-polarised): 1.9 min on 16 vCPUs (AMD EPYC).", "Together these used 96 vCPU-minutes."]}}